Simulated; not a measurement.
{"formula": "PbBiO(PO4)", "space_group": "P-1", "property": "relaxed structure and formation energy", "method": {"name": "r²SCAN", "program": "dft", "known_error": "On oxides and halides in our tests, it missed measured formation enthalpies by 0.07 eV per atom and volumes by 1% on average. Its competing phases and elements may have used one too. Put on one zero, their energies agreed within 0.13 meV per atom in nine of ten, but about one magnetic run in fifty ended in another state."}, "notes": ["The values with spin–orbit coupling rest on a further run, with no atom moved. All the others leave it out. In our tests on four compounds of Pb, formation energies lay 0.12 eV per atom below measured enthalpies on average without the coupling, and 0.03 below with it.", "The hull is built from a list of measured and predicted phases of these elements, in the same method. Most of those were relaxed by a learned potential and then loosely by DFT, which in a few left the potential's cell as it was.", "Without spin–orbit coupling, which lowers free atoms of Tl, Pb, Bi and Po, the cohesive energy is too high.", "A label such as O1 counts that element's sites, in the structure's order.", "The formation energy is relative to fcc Pb, rhombohedral Bi, black P (measured enthalpies usually start from red P or else from white P, which lies higher) and O₂ molecules.", "Our list of phases has no other structure of this formula, so none was compared.", "With spin–orbit coupling a gap in r²SCAN is usually too narrow, so it needn't be nearer the real one than the gap without."], "values": {"formation_energy_eV_per_atom": -1.928, "energy_above_hull_meV_per_atom": 0, "cohesive_energy_eV_per_atom": 4.76, "band_gap_eV": 3.9, "gap_is_direct": false, "least_direct_gap_eV": 4.06, "density_g_per_cm3": 7.17, "volume_Å3_per_atom": 15.27, "magnetic_order": "none", "formation_energy_with_spin_orbit_eV_per_atom": -1.825, "band_gap_with_spin_orbit_eV": 3.59, "least_direct_gap_with_spin_orbit_eV": 3.69, "dimensions_of_bonding": 3, "is_polar": false, "nearest_neighbours_Å": {"P–O": 1.54, "Bi–O": 2.11, "Pb–O": 2.44}, "neighbours": {"Pb": "8 O at 2.44 to 2.92 Å [1 more O at 3.48 Å]", "Bi": "5 O at 2.11 to 2.37 Å", "P": "4 O (2 at 1.54 and 2 at 1.55 Å)", "O1": "1 P at 1.54 Å and 2 Pb at 2.57 and 2.60 Å", "O2 and O4": "1 P at 1.54 to 1.55 Å, 1 Bi at 2.31 to 2.37 Å and 1 Pb at 2.60 to 2.77 Å", "O3": "2 Bi at 2.11 and 2.28 Å and 2 Pb at 2.44 and 2.72 Å", "O5": "1 P at 1.55 Å, 1 Bi at 2.36 Å (P–O–Bi 132°) and 2 Pb at 2.85 and 2.92 Å"}, "shortest_distances_of_other_pairs_Å": {"Bi–Bi": 3.48, "Pb–Bi": 3.73, "Pb–Pb": 3.98}, "lowest_mixture_of_other_formulas": [{"formula": "PbBi6O4(PO4)4", "space_group": "P-1", "share_of_atoms": 0.538, "formation_energy_eV_per_atom": -1.945, "structure_is_from": "the Materials Project"}, {"formula": "Pb4O(PO4)2", "space_group": "P2_1/c", "share_of_atoms": 0.404, "formation_energy_eV_per_atom": -1.965, "structure_is_from": "the Materials Project"}, {"formula": "Bi24O33(PO4)2", "space_group": "P222", "share_of_atoms": 0.058, "formation_energy_eV_per_atom": -1.444, "structure_is_by_analogy": true}], "energy_above_that_mixture_meV_per_atom": -3}, "structure": {"cell": {"a": 5.894, "b": 6.939, "c": 6.992, "alpha": 106.97, "beta": 108.67, "gamma": 102.01}, "sites": [["Pb", "2i", 0.1634, 0.1181, 0.3257], ["Bi", "2i", 0.3863, 0.7293, 0.9464], ["P", "2i", 0.186, 0.6581, 0.3615], ["O", "2i", 0.0211, 0.2384, 0.6394], ["O", "2i", 0.0619, 0.42, 0.2024], ["O", "2i", 0.2604, 0.9941, 0.9619], ["O", "2i", 0.3414, 0.6695, 0.5912], ["O", "2i", 0.3737, 0.781, 0.2907]], "relaxed_in": "r²SCAN", "before_relaxation": {"source": "a calculated one from the Materials Project", "space_group": "P-1", "cell": {"a": 5.914, "b": 7.101, "c": 7.106, "alpha": 107.15, "beta": 109.09, "gamma": 101.52}, "sites": [["Pb", "2i", 0.1674, 0.1088, 0.3221], ["Bi", "2i", 0.383, 0.7314, 0.9424], ["P", "2i", 0.179, 0.6561, 0.3583], ["O", "2i", 0.0377, 0.2491, 0.6573], ["O", "2i", 0.0646, 0.4166, 0.2153], ["O", "2i", 0.2583, 0.9983, 0.9729], ["O", "2i", 0.3422, 0.6889, 0.5946], ["O", "2i", 0.3653, 0.7692, 0.282]]}}, "notes_on_the_results": {"notes": ["DFT reaches this structure both by itself and after a learned potential has taken the relaxation's first steps. No distortion of lower symmetry was looked for, except any that an order of spins or orbitals brings, so the crystal may be unstable against one.", "Through its 8 O, Pb shares edges with 3 Pb, 3 Bi and 2 P, and corners with 2 Bi and 2 P. Through its 5 O, Bi shares edges with 3 Pb and 1 Bi, and corners with 2 Pb and 3 P. Through its 4 O, P shares edges with 2 Pb, and corners with 2 Pb and 3 Bi.", "The relaxed crystal is itself among the listed phases, one from the Materials Project, and the Materials Project or the COD lists a sample in its space group.", "No moments survive from a start with parallel spins.", "The band gap is indirect, from a point near k = (0.54, −0.35, 0.11) to the zone-boundary point k = (0, 0.5, −0.5). The least direct gap lies at a point near k = (0.39, 0.33, −0.22). Here k is in the reciprocal axes of the conventional cell.", "Without spin–orbit coupling, a wide gap in r²SCAN of an oxide of Bi is typically within about 10% of the measured edge of absorption."]}, "run_times": {"relaxation_and_ground_state": ["r²SCAN single point (16 atoms, 48 k-points, spin-polarised): 10 s on 16 vCPUs (AMD EPYC).", "r²SCAN single point, 2 runs (16 atoms, 36 k-points): 15 s and 17 s (spin-polarised) on 4 vCPUs (AMD EPYC).", "r²SCAN relaxation, 4 runs (16 atoms): from 10 s (36 k-points, 8 steps) to 19 s (180 k-points, 2 steps) on 16 vCPUs (AMD EPYC), summing to 53 s.", "r²SCAN single point with band energies, 3 runs (16 atoms, 48 k-points): from 7 s (bands at 30 k-points) to 16 s (bands at 156 k-points) on 16 vCPUs (AMD EPYC), summing to 35 s.", "r²SCAN+SOC single point with band energies, 2 runs (16 atoms, 36 k-points): 12 s (with a search for the band edges over many further k-points) and 16 s (bands at 14 k-points) on 16 vCPUs (AMD EPYC).", "Together these used 36 vCPU-minutes."]}}